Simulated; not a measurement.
{"formula": "Li2CuHgF6", "space_group": "P2_1/c", "property": "magnetic ground state among collinear orders", "method": {"name": "r²SCAN", "program": "dft", "known_error": "On insulators without a U in our tests, it told rightly whether a magnet has a net moment or is an antiferromagnet in 124 of 135, missed measured ordered moments by 0.4 μB on average, and gave an order to 9 of 22 that really have none. Its competing phases and elements may have used any of our builds. Put on one zero, their energies agreed within 0.13 meV per atom in nine of ten, but about one magnetic run in fifty ended in another state."}, "notes": ["The moments are spins alone, and a site's is that within a sphere whose radius is about 0.4 of its atom's shortest bond.", "A label such as F1 counts that element's sites, in the structure's order.", "The values with spin–orbit coupling rest on a further run, with no atom moved and the spins started along c. All the others leave it out."], "caution": "Some of these results are doubtful; see the notes after them.", "structure": {"cell": {"a": 5.263, "b": 5.318, "c": 9.468, "beta": 119.64}, "sites": [["Li", "4e", 0.2769, 0.0037, 0.7487], ["Cu", "2a", 0, 0, 0], ["Hg", "2d", 0.5, 0, 0.5], ["F", "4e", 0.0345, 0.1869, 0.4154], ["F", "4e", 0.2391, 0.6374, 0.4196], ["F", "4e", 0.4, 0.1579, 0.2504]], "relaxed_in": "r²SCAN", "starting_structure": "a calculated one from the Alexandria database"}, "values": {"magnetic_order": "antiferromagnetic", "kind_of_order_is_decided_in_this_method": true, "net_moment_μB_per_formula_unit": 0.0, "site_moments_μB": {"Cu": [0.77, -0.77], "F1": [0.05, -0.05], "F2": [0.05, -0.05]}, "with_spin_orbit": {"sizes_of_spin_moments_μB": {"Cu": 0.77}}, "without_it_on_the_same_k_points": {"sizes_of_spin_moments_μB": {"Cu": 0.77}}, "list_of_orders": [{"order": "the ground state's order (spins opposed in all of the Cu–Cu pairs at 5.26 Å, all at 5.32 Å and half at 5.43 Å)", "energy_meV_per_magnetic_atom": -0.7}, {"order": "spins opposed in none of the Cu–Cu pairs at 5.26 Å, all at 5.32 Å and half at 5.43 Å", "energy_meV_per_magnetic_atom": -0.5}, {"order": "spins opposed in all of the Cu–Cu pairs at 5.26 Å, none at 5.32 Å and none at 5.43 Å", "energy_meV_per_magnetic_atom": -0.1}, {"order": "spins opposed in all of the Cu–Cu pairs at 5.26 Å, none at 5.32 Å and half at 5.43 Å", "energy_meV_per_magnetic_atom": -0.1}, {"order": "parallel spins", "energy_meV_per_magnetic_atom": 0}]}, "ground_state": {"method": "r²SCAN", "program": "dft", "energy_above_hull_meV_per_atom": 49}, "notes_on_the_results": {"notes": ["By their coarse meshes of k-points, the list's energies can be several meV off.", "The lowest orders that were compared lie within 1 meV per magnetic atom of each other, so in this method the crystal would order only below about 10 K, if at all, unless other pairs of spins couple more strongly.", "Spins are opposed in all of the Cu–Cu pairs at 5.26 Å and in all at 5.32 Å. The spins form alternating (1 1 −1) layers, 3.7 Å apart.", "This is the lowest state found from nine collinear starts. The list's distances and energies, per Cu, are from rougher runs with fewer k-points, on the structure relaxed from parallel spins. With the full k-points, and relaxed only where that promised a gain, this state lies 0.7 meV per Cu below parallel spins. Relaxing this order promised next to no gain, so its structure is the one to which the parallel start relaxed. The list leaves out further states, from 0.0 up.", "Without a U, the gap in r²SCAN of a compound with moments on an open d shell can be several times too narrow."]}}